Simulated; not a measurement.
{"formula": "Mg4CdS5", "space_group": "I-4m2", "property": "point defect", "of": {"defect": "Mg vacancy", "site": ["Mg", "4e", 0, 0, 0.3974]}, "method": {"name": "r²SCAN supercell at one k-point, searched from several starting structures in PBEsol, corrected for its size, and set against HSE06's band edges", "program": "VASP 6.6.1, with our DFT code for the band edges and the permittivity, and pydefect 0.10.1 for the correction", "known_error": "This sort of defect wasn't checked systematically, but donors' levels deeper than 0.1 eV were 0.4 eV from measured ones on average, and anion vacancies' 0.6 eV, and localised holes were up to 0.8 eV too deep; formation energies were 0.5 eV off for Schottky and Frenkel pairs, nearly all in halides, and a like calculation of neutral oxygen vacancies was 0.8 eV off."}, "notes": ["The remaining notes are on the crystal's structure and ground state.", "The gap in r²SCAN is typically 20 to 30% too narrow, by our tests."], "caution": "Some of these results are doubtful; see the notes after them.", "values": {"host_band_gap_eV": 3.74, "stable_charges": [4, 2, -1, -2], "further_charges_may_be_stable": true, "transition_levels": [{"charges": "+4/+2", "above_valence_band_eV": 0.11, "below_conduction_band_eV": 3.63}, {"charges": "+2/-1", "above_valence_band_eV": null, "below_conduction_band_eV": null}, {"charges": "-1/-2", "above_valence_band_eV": 2.13, "below_conduction_band_eV": 1.61, "kind": "hole localised at the defect"}], "formation_energy_with_fermi_level_at_valence_band_top_eV": {"+4": 0.68, "+3": 0.86, "+2": 0.9, "+1": 2.32, "0": 3.09, "-1": 3.9, "-2": 6.03}, "formation_energy_with_fermi_level_in_mid_gap_eV": 2.03, "growth_for_these_energies": {"favours_the_defect": "most", "chemical_potentials_from_elements_at_0_K_eV": {"Mg": -3.35}, "in_equilibrium_with": ["the phases into which the crystal would decompose, in its place", "elemental S", "solid MgS from the Materials Project"]}, "opposite_growth": {"chemical_potentials_from_elements_at_0_K_eV": {"Mg": -1.74}, "in_equilibrium_with": ["the phases into which the crystal would decompose, in its place", "elemental Cd", "solid CdS from the Materials Project", "solid MgS from the Materials Project"], "adds_to_formation_energy_eV": 1.62}, "unpaired_electrons": {"+4": 0, "+2": 0, "-1": 1, "-2": 0}, "capture_of_a_carrier": {"charge_before": -1, "captures": "electron", "zero_phonon_line_eV": 1.61, "relaxation_energy_eV": 0.61, "mean_phonon_energy_meV": 37, "huang_rhys_factor": 16.2, "classical_barrier_to_nonradiative_capture_eV": 0.42, "emission_peak_if_radiative_eV": 1.01, "emission_width_at_300_K_eV": 0.45}}, "structure": {"cell": {"a": 4.037, "c": 28.479}, "sites": [["Mg", "4e", 0, 0, 0.2009], ["Mg", "4e", 0, 0, 0.3974], ["Cd", "2a", 0, 0, 0], ["S", "2c", 0, 0.5, 0.25], ["S", "4f", 0, 0.5, 0.054], ["S", "4f", 0, 0.5, 0.6518]], "relaxed_in": "r²SCAN", "starting_structure": "a calculated one, made by putting other elements into a structure from the Materials Project or the Crystallography Open Database and relaxing it with the learned potential PET-OMat"}, "ground_state": {"method": "r²SCAN", "program": "our DFT code", "energy_above_hull_meV_per_atom": 27, "magnetic_order": "none"}, "notes_on_the_results": {"notes": ["Charges from +4 to −2 were calculated, in a supercell of 90 atoms whose images lie 12.1 Å apart. There, at one mean-value k-point, away from Γ, VASP relaxed 45 defect structures with PBEsol, and then, with r²SCAN, the best at each charge that the defect held. A relaxation stops, often at its first step in the second functional, once it is predicted to gain under 4 meV more in the first or 8 meV in the second, and that gain is counted. One that runs out of steps may have up to 50 meV left. The size correction (after Kumagai and Oba) uses a static permittivity of 6.7 to 6.8 by axis. Of two sites it is on the one that is lowest at a charge of −2, by 0.10 eV in PBEsol. Its other charges were started only there, and on another site its levels may differ.", "Aligned by the mean electrostatic potential, HSE06's valence-band top lies 0.43 eV below r²SCAN's, and its conduction-band bottom 0.06 eV above r²SCAN's, whose gap is 3.25 eV with the supercell's settings. Unless it is said below, a deep level stays put while those edges move, so its depth changes by that edge's shift.", "The level (+4/+2) takes more than one electron at once, but there the charge +3 lies 0.07 eV higher, so near that a negative U isn't shown. The level (+2/−1) isn't settled, since if the localised hole comes out too deep, it comes out too near the valence band. The crossing (+2/−2) doesn't depend on that, and lies 1.28 eV above the valence-band top. At the level (−1/−2) the hole is localised on a single S (one with 3 Mg neighbours). Its energy is taken from the orbital that it empties, in the distorted cell with that orbital filled, since r²SCAN would spread it out, and moves with the valence-band top from r²SCAN to HSE06.", "At a charge of −2, its 4 nearest S (at first 2.45 Å away) move by under 0.05 Å on average. At a charge of +2, one S atom nearby moves 2.3 Å, into the empty site, and then has 2 S at 2.09 Å. At a charge of +4, one S atom nearby moves 2.2 Å, into the empty site, and then has 2 S at 1.99 to 2.11 Å, while one other S atom moves 2.1 Å towards the site, and 4 atoms have between them formed 3 S–S bonds of 1.99 to 2.11 Å. At a charge of −1 the defect has the localised hole. 83% of its orbital is on one S. The S's 3 bonds to Mg, of 2.36 Å, lengthen by 0.13 Å. The S moves 0.25 Å relative to those neighbours.", "At a charge of 0 it or the atoms near it can rearrange, but the best such structure that was found misses being stable by 0.19 eV where it comes nearest: one S atom nearby moves 1.3 Å towards the site, and then has 1 S at 2.13 Å and 1 Mg at 2.59 Å, while one other S atom moves 0.7 Å.", "These energies put the crystal 27 meV per atom above its competing phases of other formulas, which is within the functional's error, so it is taken as level with them, which narrows the chemical potentials' range or fixes them.", "At a charge of −1 the defect can capture an electron from the conduction-band bottom, which frees 1.61 eV. The atoms then move, by 2.8 amu^½ Å in mass-weighted distance, and give 0.61 eV to phonons, so the emission peaks at 1.01 eV. Of that relaxation, 0.15 eV is the correction for the cell's size, mostly for the ions' polarisation beyond it. The motion and its forces are only those within the cell. By the forces that set off that motion, the phonons' mean energy is 37 meV, and so the Huang–Rhys factor is 16. That makes the band 0.35 eV wide at half its height in the cold, and 0.45 eV at 300 K. The two states' parabolas cross 0.42 eV up, which is the classical barrier to capture without light. Any error in HSE06's gap passes into these energies. Stiff modes rule the phonons' mean energy, so the Huang–Rhys factor is a lower bound. In our tests in GaN, this method's emission peaks were 0.15 to 0.9 eV too low.", "At a charge of 0 or above, the vacancy's holes can bond the anions around it in many ways. So further starting structures brought those anions together, or moved one towards the empty site. The most promising new structures, if any, were also relaxed in r²SCAN, and count where it finds them clearly lower. A still lower one isn't ruled out. That near the valence-band top, and at so high a charge, (+4/+2) may not lie in the gap at all, given the error of the correction for the cell's size.", "These numbers aren't settled, and are only for information. Counted from the valence-band top, the runs put the level (+2/−1) at 1.00 eV.", "With the Fermi level less than 0.73 eV below the conduction-band bottom its energy is below zero, so it would form until it had pushed the Fermi level back.", "The size correction reaches 3.0 eV, so the energy at a charge of +4 and +3 is less sure. The level (+4/+2) lies inside r²SCAN's own valence band, and would leave the gap if it moved with that edge to HSE06's. Only the nearest neighbours are listed, so longer bonds may be left out. HSE06 often makes so wide a gap too narrow, by a few tenths of an eV or, in the widest, by over 2 eV, so levels may lie further from one edge or both than is given, and one just inside the true gap may be missed. The edges' error also passes into the formation energies of charged states, and of those with a shallow or localised carrier.", "The remaining notes are on the crystal's structure and ground state.", "Another structure of this formula, one from Alexandria in space group P3m1, lies 6 meV per atom below the crystal."]}, "run_times": {"this_property": ["Our DFT code, r²SCAN single point (10 atoms, 49 k-points): 7 s on 4 vCPUs (AMD EPYC).", "Our DFT code, HSE06 single point (10 atoms, 25 k-points): 17 s on 16 vCPUs (AMD EPYC).", "Our DFT code, r²SCAN single point with band energies (10 atoms, 81 k-points, bands at 4 k-points): 8 s on 4 vCPUs (AMD EPYC).", "Our DFT code, r²SCAN DFPT Γ-point phonons, permittivity and Born charges with their ground state (10 atoms, 49 k-points, further k-points of its own for the field's response): 24 s on 16 vCPUs (AMD EPYC).", "pydefect, finite-size charge corrections, 52 runs: 2 to 6 s each on 4 vCPUs, summing to 2.4 min.", "Its runs, timed or not, include those on the perfect crystal, and any on an element, but not those behind its hull of competing phases."]}}